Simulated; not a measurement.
{"formula": "CsAs2Se3", "space_group": "Pnma", "property": "point defect", "of": {"defect": "Sb on Se's site", "site": ["Se", "4c", 0.0945, 0.25, 0.5936]}, "method": {"name": "HSE06 supercell at one k-point, with the atoms held where r²SCAN+rVV10 left them after a search in PBEsol, and corrected for its size", "program": "VASP 6.6.1, with our DFT code for the band gap and the permittivities, and pydefect 0.10.1 for the correction", "known_error": "Only two deep acceptors' levels were checked, which were 0.06 and 0.13 eV deeper than measured; it binds localised holes less deeply than our study in r²SCAN, by up to 2 eV in the widest gaps."}, "notes": ["Charges from +3 to −1 were calculated, in a supercell of 96 atoms whose images lie 14.9 Å apart. There, at one mean-value k-point, away from Γ, VASP relaxed 18 defect structures with PBEsol, and then, with r²SCAN+rVV10, the best at each charge that the defect held. A relaxation stops, often at its first step in the second functional, once it is predicted to gain under 4 meV more in the first or 8 meV in the second, and that gain is counted. One that runs out of steps may have up to 50 meV left. The size correction (after Kumagai and Oba) uses a static permittivity of 10.2 to 16.5 by axis. Of three sites it is on the one that is lowest at a charge of −1, by 0.05 and 0.15 eV in PBEsol. Its other charges were started only there, and on another site its levels may differ. Of the four sites that Se has, only three were calculated.", "VASP then ran HSE06 on six of the defect's structures and on the perfect cell, with the atoms held. Those are the states that were stable in r²SCAN or might become so, and the hybrid hasn't tested any other charge. The valence-band top is the perfect cell's highest level, moved by r²SCAN's step from its k-point to the true top, and the gap of 2.1 eV is HSE06's by our DFT code.", "Only the nearest neighbours are listed, so longer bonds may be left out.", "The remaining notes are on the crystal's structure and ground state.", "The gap in r²SCAN+rVV10 is typically 20 to 30% too narrow, by our tests."], "values": {"host_band_gap_eV": 2.08, "stable_charges": [2, 1, -1], "further_charges_may_be_stable": true, "transition_levels": [{"charges": "+2/+1", "above_valence_band_eV": 0.45, "below_conduction_band_eV": 1.63}, {"charges": "+1/-1", "above_valence_band_eV": 0.97, "below_conduction_band_eV": 1.11}]}, "structure": {"cell": {"a": 14.734, "b": 7.474, "c": 13.357}, "sites": [["Cs", "4c", 0.0808, 0.25, 0.0964], ["Cs", "4c", 0.4061, 0.25, 0.0886], ["As", "4c", 0.2896, 0.25, 0.434], ["As", "4c", 0.4852, 0.25, 0.7785], ["As", "8d", 0.2439, 0.5812, 0.2275], ["Se", "4c", 0.0945, 0.25, 0.5936], ["Se", "4c", 0.3918, 0.25, 0.57], ["Se", "8d", 0.1151, 0.5117, 0.3372], ["Se", "8d", 0.1396, 0.0085, 0.8545]], "relaxed_in": "r²SCAN+rVV10", "starting_structure": "a calculated one from the Materials Project"}, "ground_state": {"method": "r²SCAN+rVV10", "program": "our DFT code", "energy_above_hull_meV_per_atom": 0, "magnetic_order": "none"}, "notes_on_the_results": {"notes": ["As the Fermi level rises through the gap, the defect's charge goes from +2 to +1, then −1. (+2/+1) lies 0.45 eV above the valence-band top and 1.63 eV below the conduction-band bottom. (+1/−1) lies 0.97 eV above the valence-band top and 1.11 eV below the conduction-band bottom. It takes more than one electron at once, but there the charge 0 lies 0.10 eV higher, so near that a negative U isn't shown.", "Counting from the valence-band top, the study from r²SCAN+rVV10's energies, in the same gap, has (+2/+1) at 0.39 eV; (+1/0) at 0.79 eV; (0/−1) at 0.84 eV. That study's energy at a charge of 0 isn't plain r²SCAN's, whose self-interaction tends to spread a carrier. The trapped hole's energy is taken from its orbital, as calculated in the same structure without that carrier.", "At a charge of −1, it has 3 As at 2.64 to 2.90 Å, where Se had 1 As at 2.35 Å, and lies 0.3 Å off the site. At a charge of +1, it has 2 As at 2.64 to 3.04 Å and 1 Se at 2.64 Å, where Se had 2 As at 2.35 to 3.23 Å, and lies 0.3 Å off the site, and one Se atom has moved 1.2 Å towards the defect's site. At a charge of +2, with one unpaired electron and 52% of the atoms' spin on one Sb, it has 1 Se at 2.58 Å and 1 As at 2.67 Å, where Se had 1 As at 2.35 Å, and lies 0.4 Å off the site, and one Se atom has moved 1.3 Å towards the defect's site.", "With self-interaction taken out, the study in r²SCAN traps a hole 0.84 eV from the valence-band top, at a charge of 0. Methods can differ by half an eV or more on such a carrier, even on one structure."]}, "run_times": {"this_property": ["Our DFT code, r²SCAN single point, 2 runs (48 atoms): 22 s (12 k-points) and 33 s (45 k-points) on 16 vCPUs (AMD EPYC).", "Our DFT code, r²SCAN single point with band energies, 3 runs (48 atoms): from 36 s (16 k-points, bands at 4 k-points) to 1.9 min (12 k-points, bands at 57 k-points) on 16 vCPUs (AMD EPYC), summing to 4.0 min.", "Our DFT code, HSE06 single point with band energies (48 atoms, 4 k-points, bands at 3 k-points): 1.9 h on 32 vCPUs (AMD EPYC).", "Our DFT code, r²SCAN DFPT Γ-point phonons, permittivity and Born charges with their ground state (48 atoms, 12 k-points, further k-points of its own for the field's response): 8.6 min on 16 vCPUs (AMD EPYC).", "pydefect, finite-size charge corrections, 52 runs: 2 to 6 s each on 4 vCPUs, summing to 3.1 min.", "Its runs, timed or not, include those on the perfect crystal, and the semilocal search for the defect's structures."]}}